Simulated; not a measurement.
{"formula": "Ta3TeI7", "space_group": "P3m1", "property": "relaxed structure and formation energy", "method": {"name": "r²SCAN+rVV10", "program": "our DFT code", "known_error": "On layered crystals in our tests, it missed measured formation enthalpies by 0.08 eV per atom and volumes by 1.9% on average. Its competing phases and elements may have used any of our builds. Put on one zero, their energies agreed within 0.13 meV per atom in nine of ten, but about one magnetic run in fifty ended in another state."}, "notes": ["A learned potential took the relaxation's first steps, and DFT finished it. No distortion of lower symmetry was looked for, except any that an order of spins or orbitals brings, so the crystal may be unstable against one.", "The values with spin–orbit coupling rest on a further run, with no atom moved. All the others leave it out. In our tests on six compounds, our DFT code and VASP differed by 0.01 eV per atom on average in the coupling's effect on the formation energy.", "The hull is built from a list of measured and predicted phases of these elements, in the same method. Most of those were relaxed by a learned potential and then loosely by DFT, which in a few left the potential's cell as it was.", "In our tests the cohesive energies of 22 transition metals missed by 0.4 eV per atom on average, and a compound carries its elements' errors in proportion.", "A label such as I1 counts that element's sites, in the structure's order.", "The formation energy is relative to bcc Ta, trigonal Te and solid I₂."], "caution": "Some of these results are doubtful; see the notes after them.", "structure": {"cell": {"a": 7.625, "c": 6.998}, "sites": [["Ta", "3d", 0.1303, 0.8697, 0], ["Te", "1a", 0, 0, 0.2989], ["I", "1b", "1/3", "2/3", 0.7901], ["I", "3d", 0.5013, 0.4987, 0.2183], ["I", "3d", 0.8308, 0.1692, 0.7366]], "relaxed_in": "r²SCAN+rVV10", "before_relaxation": {"source": "a calculated one from the Alexandria database", "space_group": "P3m1", "cell": {"a": 7.681, "c": 7.503}, "sites": [["Ta", "3d", 0.1307, 0.8693, 0], ["Te", "1a", 0, 0, 0.2821], ["I", "1b", "1/3", "2/3", 0.8065], ["I", "3d", 0.5015, 0.4985, 0.2019], ["I", "3d", 0.8324, 0.1676, 0.7506]]}}, "values": {"formation_energy_eV_per_atom": -0.553, "energy_above_hull_meV_per_atom": 0, "cohesive_energy_eV_per_atom": 3.98, "band_gap_eV": 0.66, "gap_is_direct": true, "least_direct_gap_eV": 0.66, "density_g_per_cm3": 7.35, "volume_Å3_per_atom": 32.03, "magnetic_order": "none", "formation_energy_with_spin_orbit_eV_per_atom": -0.537, "band_gap_with_spin_orbit_eV": 0.61, "least_direct_gap_with_spin_orbit_eV": 0.61, "dimensions_of_bonding": 2, "is_polar": true, "nearest_neighbours_Å": {"Ta–Te": 2.71, "Ta–I": 2.74}, "neighbours": {"Ta": "1 Te at 2.71 Å, 5 I (2 at 2.74, 2 at 2.91 and 1 at 3.06 Å) and 2 Ta at 2.98 Å [TaTeI₅ octahedron, uneven bonds, angles 77 to 112°]", "Te": "3 Ta at 2.71 Å", "I1": "3 Ta at 3.06 Å", "I2": "2 Ta at 2.91 Å (106° apart)", "I3": "2 Ta at 2.74 Å (66° apart)"}, "lowest_mixture_of_other_formulas": [{"formula": "Ta3I7", "space_group": "Cmce", "share_of_atoms": 0.625, "formation_energy_eV_per_atom": -0.549, "structure_is_from": "the Materials Project"}, {"formula": "TaI5", "space_group": "Pnma", "share_of_atoms": 0.239, "formation_energy_eV_per_atom": -0.528, "structure_is_from": "the Materials Project"}, {"formula": "TaTe2", "space_group": "C2/m", "share_of_atoms": 0.136, "formation_energy_eV_per_atom": -0.428, "structure_is_from": "the Materials Project"}], "energy_above_that_mixture_meV_per_atom": -26}, "notes_on_the_results": {"notes": ["With a gap as narrow as this crystal's, r²SCAN+rVV10 can put the wrong valley lowest, as it does in Ge.", "Through its 1 Te and 5 I, Ta shares edges with 4 Ta.", "The strongest bonds, judged by their lengths, form layers, and the shortest contact between those is Te–I at 3.79 Å.", "Another structure of this formula, one from the Materials Project in space group P6_3mc, lies 1 meV per atom below the crystal, which counts as a tie, and has nearly the same volume.", "No lower state came from starting with parallel or opposed spins.", "The band gap is direct, at Γ.", "Spin–orbit coupling changes the gap by at most a third, and on average narrows the direct gaps by under a third of the least one, so the bands are taken not to be inverted by it.", "At its size, the gap in r²SCAN+rVV10 is typically 20 to 40% too narrow, by our tests, and can be under half the real one."]}, "run_times": {"relaxation_and_ground_state": ["The learned potential PET-MAD, first guess at the structure, which DFT may not use (11 atoms): 17 s on 4 vCPUs (AMD EPYC).", "Our DFT code, r²SCAN+rVV10 single point, 4 runs (11 atoms): from 15 s (48 k-points, light settings) to 35 s (144 k-points) on 4 vCPUs (Intel Xeon), summing to 1.7 min.", "Our DFT code, r²SCAN+rVV10 single point (11 atoms, 48 k-points, spin-polarised, light settings): 14 s on 16 vCPUs (Intel Xeon).", "Our DFT code, r²SCAN+rVV10 relaxation, 2 runs (11 atoms): 12 s (4×4×4 k-mesh, 7 steps) and 14 s (150 k-points, 2 steps) on 16 vCPUs (Intel Xeon).", "Our DFT code, r²SCAN+rVV10 single point with band energies (11 atoms, 80 k-points, bands at 51 k-points): 7 s on 16 vCPUs (AMD EPYC).", "Our DFT code, r²SCAN+rVV10 single point with band energies (11 atoms, 80 k-points, bands at 10 k-points): 30 s on 4 vCPUs (Intel Xeon).", "Our DFT code, r²SCAN+rVV10+SOC single point with band energies, 2 runs (11 atoms, 48 k-points): 23 s (bands at 7 k-points) and 35 s (with a search for the band edges over many further k-points) on 16 vCPUs (Intel Xeon).", "Together these used 38 vCPU-minutes."]}}